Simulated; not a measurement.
{"series": "Films of Ru(0001) between two crystals of Ir(111)", "what_changes": "the film's thickness", "about": "These values are gathered from the members' own records, and the series may have further members that aren't given here. A pair of members is compared in the methods that have both. The methods disagree on it if two put it in opposite orders, each by more than any stated margin, and it's otherwise too close to tell if one is within that margin. Signs are counted likewise. A percentage is null where the mean size is within the margin. Agreement between methods doesn't show that they're right.", "quantities": [{"quantity": "the specific resistance at 300 K, in fΩ m²", "methods_and_checks": ["Landauer transmission at zero bias between perfect leads, by plane-wave DFT, with every method on one structure. The value is 1/G − (1/G₁ + 1/G₂)/2, where G₁ and G₂ are the ballistic conductances of the two leads alone. This method missed its lab check. On sharp joins of 27 pairs of elemental metals, the main method differed from the resistances measured in cold, mostly sputtered multilayers by a factor of 1.8 on average, with 16 too high, and several off by over threefold. A magnet counted by a quarter of the sum of its two spins' resistances. Without the 4 pairs that mix most in those samples the mean factor was 1.6. Where two pairs' measurements differ by over 75%, it ordered them rightly 83% of the time. Through a layer of h-BN it was many orders of magnitude under the one measurement, whose transferred sheet may not have been in clean contact. We found no usable measurement for a conducting liner, a residue or a compound's join."], "members": [{"member": "1 atomic plane of Ru(0001)", "note": "4:4:4 cells of Ir:Ru:Ir, with their closest rows 0° apart and strains of up to 0.4%.", "r²SCAN": 0.208, "PBEsol": 0.203, "LAK": 0.211, "PBEsol+SOC": 0.232}, {"member": "2 atomic planes of Ru(0001)", "note": "4:4:4 cells of Ir:Ru:Ir, with their closest rows 0° apart and strains of up to 0.4%. Other forms, in r²SCAN: 0.283 (0.02 J/m² higher).", "r²SCAN": 0.298, "PBEsol": 0.291, "LAK": 0.305, "PBEsol+SOC": 0.348}, {"member": "4 atomic planes of Ru(0001)", "note": "4:4:4 cells of Ir:Ru:Ir, with their closest rows 0° apart and strains of up to 0.4%.", "r²SCAN": 0.381, "PBEsol": 0.368, "LAK": 0.386, "PBEsol+SOC": 0.425}, {"member": "7 atomic planes of Ru(0001)", "note": "4:4:4 cells of Ir:Ru:Ir, with their closest rows 0° apart and strains of up to 0.4%. Other forms, in r²SCAN: 0.468 (0.03 J/m² higher).", "r²SCAN": 0.483, "PBEsol": 0.47, "LAK": 0.496, "PBEsol+SOC": 0.494}], "agreement": {"margin": 0.02, "all methods": {"on_each_member's_sign": {"agree": 4, "disagree": 0}, "on_each_pair's_order": {"agree": 6, "disagree": 0}}, "PBEsol against r²SCAN": {"on_each_member's_sign": {"agree": 4, "disagree": 0}, "on_each_pair's_order": {"agree": 6, "disagree": 0}, "mean_difference": -0.0095, "mean_absolute_difference_as_percent_of_the_mean_size": 2.8, "mean_absolute_difference_in_changes_between_members_as_percent_of_their_mean_size": 3.3}, "LAK against r²SCAN": {"on_each_member's_sign": {"agree": 4, "disagree": 0}, "on_each_pair's_order": {"agree": 6, "disagree": 0}, "mean_difference": 0.007, "mean_absolute_difference_as_percent_of_the_mean_size": 2.0, "mean_absolute_difference_in_changes_between_members_as_percent_of_their_mean_size": 3.5}, "PBEsol+SOC against r²SCAN": {"on_each_member's_sign": {"agree": 4, "disagree": 0}, "on_each_pair's_order": {"agree": 6, "disagree": 0}, "mean_difference": 0.0323, "mean_absolute_difference_as_percent_of_the_mean_size": 9.4, "mean_absolute_difference_in_changes_between_members_as_percent_of_their_mean_size": 15.1}}}, {"quantity": "the work of adhesion (the least, where several interfaces were parted), in J/m²", "methods_and_checks": ["Plane-wave DFT, at 0 K, with the other methods as single points. Works of adhesion missed our lab check, on 12 similar pairs, nearly all with Cu. Clean cells at 0 K differed from the measurements, most of which were made hot, by 99% of their size on average (10 too high)."], "members": [{"member": "1 atomic plane of Ru(0001)", "note": "4:4:4 cells of Ir:Ru:Ir, with their closest rows 0° apart and strains of up to 0.4%.", "r²SCAN": 5.71, "PBEsol": 6.07, "RPBE": 4.82}, {"member": "2 atomic planes of Ru(0001)", "note": "4:4:4 cells of Ir:Ru:Ir, with their closest rows 0° apart and strains of up to 0.4%.", "r²SCAN": 5.53, "PBEsol": 5.88, "RPBE": 4.64}, {"member": "4 atomic planes of Ru(0001)", "note": "4:4:4 cells of Ir:Ru:Ir, with their closest rows 0° apart and strains of up to 0.4%.", "r²SCAN": 5.47, "PBEsol": 5.84, "RPBE": 4.6}, {"member": "7 atomic planes of Ru(0001)", "note": "4:4:4 cells of Ir:Ru:Ir, with their closest rows 0° apart and strains of up to 0.4%.", "r²SCAN": 5.5, "PBEsol": 5.87, "RPBE": 4.63}], "agreement": {"margin": 0.05, "all methods": {"on_each_member's_sign": {"agree": 4, "disagree": 0}, "on_each_pair's_order": {"agree": 3, "disagree": 0, "too_close_to_tell": 3}}, "PBEsol against r²SCAN": {"on_each_member's_sign": {"agree": 4, "disagree": 0}, "on_each_pair's_order": {"agree": 3, "disagree": 0, "too_close_to_tell": 3}, "mean_difference": 0.363, "mean_absolute_difference_as_percent_of_the_mean_size": 6.5, "mean_absolute_difference_in_changes_between_members_as_percent_of_their_mean_size": 9.3}, "RPBE against r²SCAN": {"on_each_member's_sign": {"agree": 4, "disagree": 0}, "on_each_pair's_order": {"agree": 3, "disagree": 0, "too_close_to_tell": 3}, "mean_difference": -0.88, "mean_absolute_difference_as_percent_of_the_mean_size": 15.8, "mean_absolute_difference_in_changes_between_members_as_percent_of_their_mean_size": 10.7}}}]}